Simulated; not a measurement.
{"formula": "MgZnTeSe", "space_group": "R3m", "property": "point defect", "of": {"defect": "interstitial H"}, "method": {"name": "HSE06 supercell at one k-point, with the atoms held where r²SCAN+rVV10 left them after a search in PBEsol, and corrected for its size", "program": "VASP 6.6.1, with our DFT code for the band gap and the permittivities, and pydefect 0.10.1 for the correction", "known_error": "Hydrogen's levels were 0.09 eV from measured ones on average in eight semiconductors."}, "notes": ["Charges from +1 to −1 were calculated, in a supercell of 48 atoms whose images lie 11.3 Å apart. There, at one mean-value k-point, away from Γ, VASP relaxed eleven defect structures with PBEsol, and then, with r²SCAN+rVV10, the best at each charge that the defect held. A relaxation stops, often at its first step in the second functional, once it is predicted to gain under 4 meV more in the first or 8 meV in the second, and that gain is counted. One that runs out of steps may have up to 50 meV left. The size correction (after Kumagai and Oba) uses a static permittivity of 8.4.", "Only its likeliest places were calculated, so a lower one may have been missed. Only the nearest neighbours are listed, so longer bonds may be left out.", "The remaining notes are on the crystal's structure and ground state.", "The gap in r²SCAN+rVV10 is typically 20 to 30% too narrow, by our tests.", "With spin–orbit coupling a gap in r²SCAN+rVV10 is usually too narrow, so it needn't be nearer the real one than the gap without."], "caution": "Some of these results are doubtful; see the notes after them.", "values": {"host_band_gap_eV": 2.54, "stable_charges": [1, -1], "transition_levels": [{"charges": "+1/-1", "above_valence_band_eV": 1.02, "below_conduction_band_eV": 1.52}]}, "structure": {"cell": {"a": 4.263, "c": 20.817}, "sites": [["Mg", "3a", 0, 0, 0], ["Zn", "3a", 0, 0, 0.4881], ["Te", "3a", 0, 0, 0.8654], ["Se", "3a", 0, 0, 0.37]], "relaxed_in": "r²SCAN+rVV10", "starting_structure": "a calculated one, made by putting other elements into a structure from the Materials Project or the Crystallography Open Database and relaxing it with the learned potential PET-OMat"}, "ground_state": {"method": "r²SCAN+rVV10", "program": "our DFT code", "energy_above_hull_meV_per_atom": 38, "magnetic_order": "none"}, "notes_on_the_results": {"notes": ["VASP then ran HSE06 on four of the defect's structures and on the perfect cell, with the atoms held. Those are the states that were stable in r²SCAN or might become so, and the hybrid hasn't tested any other charge. The valence-band top is the perfect cell's highest level, moved by r²SCAN's step from its k-point to the true top, and the gap of 2.5 eV is HSE06's by our DFT code. These values leave out spin–orbit coupling, which narrows the ground state's gap by 0.25 eV.", "As the Fermi level rises through the gap, the defect's charge goes from +1 to −1. (+1/−1) lies 1.02 eV above the valence-band top and 1.52 eV below the conduction-band bottom. It takes more than one electron at once (negative U), and there the charge 0 lies 0.76 eV higher.", "Counting from the valence-band top, the study from r²SCAN+rVV10's energies, in the same gap, has (+1/−1) at 0.92 eV.", "At a charge of +1, it has 1 Se at 1.49 Å, and one Zn atom has moved 0.8 Å away from it. At a charge of −1, it has 3 Mg at 2.02 Å.", "HSE06 often makes so wide a gap too narrow, by a few tenths of an eV or, in the widest, by over 2 eV, so levels may lie further from one edge or both than is given, and one just inside the true gap may be missed."]}, "run_times": {"this_property": ["Our DFT code, r²SCAN single point, 2 runs (4 atoms): 8 s (108 k-points) and 24 s (392 k-points) on 4 vCPUs.", "Our DFT code, r²SCAN single point with band energies, 2 runs (4 atoms, 108 k-points): 4 s (bands at 3 k-points) and 12 s (bands at 68 k-points) on 4 vCPUs (Intel Xeon).", "Our DFT code, HSE06 single point (4 atoms, 108 k-points): 14 s on 16 vCPUs (AMD EPYC).", "Our DFT code, r²SCAN single point with band energies (4 atoms, 196 k-points, bands at 4 k-points): 7 s on 4 vCPUs (AMD EPYC).", "Our DFT code, r²SCAN DFPT Γ-point phonons, permittivity and Born charges with their ground state (4 atoms, 196 k-points, further k-points of its own for the field's response): 57 s on 4 vCPUs (AMD EPYC).", "pydefect, finite-size charge corrections, 19 runs: 2 to 4 s each on 4 vCPUs, summing to 51 s.", "Its runs, timed or not, include those on the perfect crystal, and the semilocal search for the defect's structures."]}}